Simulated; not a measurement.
{"formula": "BaSb2O6", "space_group": "P-31m", "property": "point defect", "of": {"defect": "C on O's site"}, "method": {"name": "HSE06 supercell at one k-point, with the atoms held where r²SCAN left them after a search in PBEsol, and corrected for its size", "program": "VASP 6.6.1, with our DFT code for the band gap and the permittivities, and pydefect 0.10.1 for the correction", "known_error": "Only two deep acceptors' levels were checked, which were 0.06 and 0.13 eV deeper than measured."}, "notes": ["Charges from +4 to −2 were calculated, in a supercell of 72 atoms whose images lie 10.6 Å apart. There, at one mean-value k-point, away from Γ, VASP relaxed 26 defect structures with PBEsol, and then, with r²SCAN, the best at each charge that the defect held. A relaxation stops, often at its first step in the second functional, once it is predicted to gain under 4 meV more in the first or 8 meV in the second, and that gain is counted. One that runs out of steps may have up to 50 meV left. The size correction (after Kumagai and Oba) uses a static permittivity of 7.7 to 10.1 by axis.", "VASP then ran HSE06 on seven of the defect's structures and on the perfect cell, with the atoms held. Those are the states that were stable in r²SCAN or might become so, and the hybrid hasn't tested any other charge. The valence-band top is the perfect cell's highest level, moved by r²SCAN's step from its k-point to the true top, and the gap of 4.8 eV is HSE06's by our DFT code. These values leave out spin–orbit coupling, which hardly changes the ground state's gap.", "The remaining notes are on the crystal's structure and ground state.", "The gap in r²SCAN is typically 20 to 30% too narrow, by our tests."], "caution": "Some of these results are doubtful; see the notes after them.", "values": {"host_band_gap_eV": 4.83, "stable_charges": [4, 2, 0, -1, -2], "further_charges_may_be_stable": true, "transition_levels": [{"charges": "+4/+2", "above_valence_band_eV": 1.05, "below_conduction_band_eV": 3.78}, {"charges": "+2/0", "above_valence_band_eV": 3.12, "below_conduction_band_eV": 1.71}, {"charges": "0/-1", "above_valence_band_eV": 4.13, "below_conduction_band_eV": 0.7}, {"charges": "-1/-2", "above_valence_band_eV": 4.2, "below_conduction_band_eV": 0.63}]}, "structure": {"cell": {"a": 5.323, "c": 5.808}, "sites": [["Ba", "1a", 0, 0, 0], ["Sb", "2d", "1/3", "2/3", 0.5], ["O", "6k", 0.3851, 0, 0.6928]], "relaxed_in": "r²SCAN", "starting_structure": "a measured one from the Crystallography Open Database"}, "ground_state": {"method": "r²SCAN", "program": "our DFT code", "energy_above_hull_meV_per_atom": 0, "magnetic_order": "none"}, "notes_on_the_results": {"notes": ["As the Fermi level rises through the gap, the defect's charge goes from +4 to +2, then 0, then −1, then −2. (+4/+2) lies 1.05 eV above the valence-band top and 3.78 eV below the conduction-band bottom. It takes more than one electron at once, but there the charge +3 lies 0.02 eV higher, so near that a negative U isn't shown. (+2/0) lies 3.12 eV above the valence-band top and 1.71 eV below the conduction-band bottom. It takes more than one electron at once, but there the charge +1 lies 0.10 eV higher, so near that a negative U isn't shown. (0/−1) lies 4.13 eV above the valence-band top and 0.70 eV below the conduction-band bottom. (−1/−2) lies 4.20 eV above the valence-band top and 0.63 eV below the conduction-band bottom.", "Counting from the valence-band top, the study from r²SCAN's energies, in the same gap, has (+4/+3) at 0.97 eV; (+3/+2) at 0.97 eV; (+2/0) at 3.04 eV; (0/−1) at 4.03 eV; (−1/−2) at 4.17 eV.", "At a charge of −2, it has 1 O at 1.18 Å, where O had 2 Sb at 2.00 Å and 1 Ba at 2.72 Å (of which 1 Ba is now 2.98 Å away and 2 Sb are now 2.56 to 3.17 Å away), and lies 1.4 Å off the site, and one O atom has moved 1.6 Å off its site. At a charge of −1, with one unpaired electron and 61% of the atoms' spin on one Sb and two O, it has 1 O at 1.16 Å, where O had 2 Sb at 2.00 Å and 1 Ba at 2.72 Å (of which 1 Ba is now 2.99 Å away and 2 Sb are now 2.66 to 3.51 Å away), and lies 1.6 Å off the site, and one O atom has moved 1.7 Å off its site. At a charge of 0, it has 1 O at 1.16 Å, where O had 2 Sb at 2.00 Å and 1 Ba at 2.72 Å (of which 1 Ba is now 3.02 Å away and 2 Sb are now 2.86 to 4.04 Å away), and lies 1.8 Å off the site, and one O atom has moved 1.7 Å off its site. At a charge of +2, it has 1 O at 1.16 Å, where O had 2 Sb at 2.00 Å and 1 Ba at 2.72 Å (of which 1 Ba is now 4.15 Å away and 2 Sb are now 2.85 to 4.86 Å away), and lies 2.9 Å off the site, and one O atom has moved 1.3 Å off its site. At a charge of +4, it has 1 O at 1.16 Å, where O had 2 Sb at 2.00 Å and 1 Ba at 2.72 Å (of which 1 Ba is now 3.02 Å away and 2 Sb are now 3.18 to 3.47 Å away), and lies 1.7 Å off the site, and one O atom has moved 1.5 Å off its site.", "At a charge of 0, HSE06 leaves a force of 1.7 eV/Å, net of any in the perfect cell, on an atom, so that state might gain up to some tenths of an eV by relaxing.", "No charge more positive than +4 was calculated, though it may reach one, so a level may be missing. At a charge of +2 it has moved so far that it is really an interstitial beside a vacancy. Only the nearest neighbours are listed, so longer bonds may be left out.", "The charge −1 is stable by only 0.04 eV, which is within this method's error, so it may not be stable at all. In the study in r²SCAN, the last hole at a charge of +4 is bound hardly more deeply, if at all, than one that traps itself in the perfect crystal, which gains 1.00 eV with its self-interaction avoided. So it may belong or pass to the host, and that charge may not be stable. HSE06 often makes so wide a gap too narrow, by a few tenths of an eV or, in the widest, by over 2 eV, so levels may lie further from one edge or both than is given, and one just inside the true gap may be missed.", "The remaining notes are on the crystal's structure and ground state.", "Learned potentials relaxed some other structures of this formula and put them higher, and DFT didn't calculate them, so one may still be lower."]}, "run_times": {"this_property": ["Our DFT code, r²SCAN single point (9 atoms, 81 k-points): 6 s on 4 vCPUs (AMD EPYC).", "Our DFT code, HSE06 single point with band energies (9 atoms, 4×4×4 k-mesh, bands at 2 k-points): 26 s on 16 vCPUs (AMD EPYC).", "Our DFT code, r²SCAN single point with band energies (9 atoms, 180 k-points, bands at 4 k-points): 10 s on 4 vCPUs (AMD EPYC).", "Our DFT code, r²SCAN DFPT Γ-point phonons, permittivity and Born charges with their ground state (9 atoms, 81 k-points, further k-points of its own for the field's response): 18 s on 16 vCPUs (AMD EPYC).", "pydefect, finite-size charge corrections, 33 runs: 2 to 4 s each on 4 vCPUs (AMD EPYC), summing to 90 s.", "Its runs, timed or not, include those on the perfect crystal, and the semilocal search for the defect's structures."]}}